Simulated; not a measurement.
{"step": "SiBr2N(CH3)2* → SiBrN(CH3)2* + Br*", "face": "TaSi₂(10-12)", "about": "Part of a network of reactions for the thermal atomic layer deposition of TaSi2 on itself. The slab was cut from the crystal at rev-vdW-DF2's lattice (a = 4.800, c = 6.586 Å), and is 7.6 Å thick, with its lowest 52% of atoms held and Si outermost. In rev-vdW-DF2 it had the lowest surface energy of 24 endings of 6 low-index faces that aren't polar, each in its smallest cell, at chemical potentials midway between those of the film's equilibria with its two neighbouring solids. In rev-vdW-DF2's tests of this slab with Cl, CO and an adatom, a finer k-mesh than the energies' moved an energy of adsorption by up to 0.009 eV (0.6%), a wider cell (where the site was the same) by 0.01 eV (0.7%), and more held layers by 0.06 eV (3.8%), where the percentages are of those energies' mean size.", "method": "Plane-wave PAW DFT in our DFT code. rev-vdW-DF2 made the structures and vibrations, from starts that learned potentials proposed, and r²SCAN+rVV10, optB88-vdW and RPBE are single points on those structures. optB88-vdW is close kin to rev-vdW-DF2, so their agreement shows little, and RPBE has no dispersion, so it binds large fragments too weakly. A star marks what is adsorbed. Each fragment is alone in its cell on a clean face, where a film that grows is crowded and rough. Energies are electronic, with no zero-point energy unless they say so. The slab is Ta27Si60, with its lowest 45 atoms held, in a cell of 1.53 nm² by 25 Å, with a dipole correction. Its k-mesh is 2×2 shifted for structures and 3×3 shifted for energies, which are extrapolated from a Gaussian smearing of 0.2 eV. Each energy had a search for lower electronic states. rev-vdW-DF2's also tested for a magnet, and the other methods have spin only where it found one. Wavenumbers are with the slab held still, so by the reduced mass the stretch of a bond to one of its atoms is too low, by up to about half where that atom is much the lighter. Reactants and products are each at their lowest found, and apart, from runs that aren't among those timed here. Atoms count as bonded within 1.22 times the sum of their covalent radii plus 0.1 Å, and hollows of different stacking aren't told apart.", "search": "The learned potential PET-MAD began 18 scans and 40 guesses with the bonds half made, and refined the lowest, which it also tried at 24 other places. Another learned potential climbed from 32 copies of the lowest tops. DFT tried 3 of the lowest paths, and a lower one may exist. Moves between sites and conformers are taken to be faster than the step. One calculator jumped between all these structures, which is the likely cause of any warning on its trajectory's energy.", "known_errors": ["Against 15 barriers of small molecules on Ru, Rh, Ir and NiAl, derived from measurements (three are those of functionals that match molecular beams, one of them RPBE), the mean absolute error was 0.41 eV (46% of the mean size) in rev-vdW-DF2, 0.50 (55%) in r²SCAN+rVV10, 0.35 (39%) in optB88-vdW and 0.16 (18%) in RPBE. On average rev-vdW-DF2 put the 7 from the gas 0.56 eV (77%) too low, the 5 splittings on the surface 0.29 eV (31%) too low and the 3 recombinations 0.28 eV (22%) too high. In rev-vdW-DF2, 29 differences between them of over 0.2 eV (0.87 on average) were 58% off, and 86% had the right sign. So rev-vdW-DF2 missed our pass mark (0.2 eV and 25%, with differences under 50% off and 85% right in sign). RPBE met it. Trends between faces are barely tested. No measured case had a halogen, a precursor or a large ligand, or was on Mo or a silicide.", "A random 162 steps were searched again on PET-MAD alone, about three times as hard and from another seed. In rev-vdW-DF2 its top was over 0.1 eV lower (about 14% of a typical barrier) in 24, and that much higher in 11. Only 10 of the lower ones were converged saddles that lead to the products, and those were at most 0.5 eV lower.", "As a test of the program alone, VASP made r²SCAN+rVV10 single points on the same structures for 1099 steps of smaller fragments without spin. Its barriers differed from our DFT code's by a mean 0.004 eV (0.6% of their mean size), and by at most 0.03."], "outcome": "The top is a saddle that was converged on DFT's forces, with a negative curvature along its mode. DFT relaxations from its two sides gave the structures before and after it. Those could stop at 0.05 eV/Å, so either may be a shelf and no true minimum.", "top_above_the_reactants_eV": {"rev-vdW-DF2": 0.38, "r²SCAN+rVV10": 0.45, "optB88-vdW": 0.39, "RPBE": 0.33, "range": "0.12 eV, 31% of their mean size (0.07 eV without RPBE)"}, "reaction_energy_eV": {"rev-vdW-DF2": -0.43, "r²SCAN+rVV10": -0.45, "optB88-vdW": -0.29, "RPBE": -0.22, "range": "0.23 eV, 66% of their mean size (0.16 eV without RPBE)", "signs": "agree"}, "rates": {"about": "By transition-state theory, at kT/h over the highest in free energy of the top and the two sides, with no tunnelling, diffusion or count of equivalent paths. Where two fragments meet, a constant is per site, and is to be multiplied by both coverages. The adsorbate's atoms vibrate harmonically on a rigid slab, with imaginary modes and those under 50 cm⁻¹ raised to that, which understates the entropy of what is loosely bound.", "°C": [200, 300, 400], "forward": {"rev-vdW-DF2_zero_point_change_to_the_top_eV": -0.02, "rev-vdW-DF2_prefactor_over_the_top_at_300_°C_per_s": "5.5e+12", "log10_rate_constant_per_s": {"rev-vdW-DF2": [8.9, 9.6, 10.1], "r²SCAN+rVV10": [8.1, 9.0, 9.6], "optB88-vdW": [8.8, 9.5, 10.0], "RPBE": [9.5, 10.1, 10.5], "range": [1.4, 1.1, 0.9], "range_without_RPBE": [0.8, 0.6, 0.5]}}, "backward": {"rev-vdW-DF2_zero_point_change_to_the_top_eV": -0.01, "rev-vdW-DF2_prefactor_over_the_top_at_300_°C_per_s": "5.2e+12", "log10_rate_constant_per_s": {"rev-vdW-DF2": [4.2, 5.7, 6.7], "r²SCAN+rVV10": [3.2, 4.8, 6.0], "optB88-vdW": [5.5, 6.7, 7.6], "RPBE": [7.0, 8.0, 8.7], "range": [3.8, 3.2, 2.7], "range_without_RPBE": [2.3, 1.9, 1.6]}}}, "in_rev-vdW-DF2": {"apart": {"SiBr2N(CH3)2*": "N to 1 Si; Si to 1 Si and 1 Ta", "Br*": "Br to 1 Si and 1 Ta", "SiBrN(CH3)2*": "N to 1 Si; Si to 1 Si and 2 Ta"}, "along_the_path": {"before": {"eV_against_the_top_on_the_structures_mesh": -0.09, "parting_Si10–Br11_Å": 2.36, "bonded": "N to 1 Si; Si to 1 Si and 1 Ta"}, "top": {"eV_against_the_top_on_the_structures_mesh": 0.0, "parting_Si10–Br11_Å": 2.9, "bonded": "N to 1 Si; Si to 1 Si and 1 Ta; Br to 1 Si"}, "after": {"eV_against_the_top_on_the_structures_mesh": -0.3, "parting_Si10–Br11_Å": 5.07, "bonded": "N to 1 Si; Si to 2 Si and 2 Ta; Br to 1 Si"}}, "at_the_top": {"bonds_to_the_slab_Å": {"N5–Si(s)": [2.04], "Si10–Ta(s)": [2.46], "Si10–Si(s)": [2.76], "Br11–Si(s)": [2.43]}, "own_bonds_Å": {"C1–N5": 1.49, "N5–C6": 1.49, "N5–Si10": 1.88, "Si10–Br11": 2.9, "Si10–Br12": 2.26}, "bader_charge_e": -0.74, "bader_charges_e": {"C1": 0.28, "N5": -1.49, "C6": 0.27, "Si10": 1.21, "Br11": -0.56, "Br12": -0.64}, "work_function_eV": {"clean": 4.94, "with_it": 4.43}, "d_band_centre_of_the_bonded_atoms_when_clean_eV": 0.62, "largest_move_of_a_slab_atom_Å": 0.09, "wavenumbers_cm-1": "57i 29 50 52 73 118 129 155 175 185 206 259 273 292 357 419 479 535 866 999 1066 1091 1139 1206 1384 1410 1414 1424 1436 1445 2928 2933 2998 3010 3027 3050", "structure_Å": "C1 0.00 0.00 2.63; H2 0.34 0.10 3.67; H3 -0.97 -0.52 2.59; H4 0.73 -0.59 2.06; N5 -0.15 1.35 2.02; C6 -1.21 2.10 2.76; H7 -1.31 3.11 2.35; H8 -0.94 2.16 3.83; H9 -2.16 1.57 2.64; Si10 1.39 2.35 1.62; Br11 3.43 0.46 2.42; Br12 1.71 3.62 3.46; Si(s) -0.59 1.27 0.03; Ta(s) 1.73 2.52 -0.81; Si(s) 3.38 0.67 -0.01"}}, "run_times": ["a search for a fragment's poses with the learned potential PET-MAD (99 atoms): 1,382 s on 16 vCPUs (Intel Xeon).", "a search for a step's saddles with the learned potential PET-MAD (99 atoms): 851 s on 16 vCPUs (Intel Xeon).", "rev-vdW-DF2 search for a saddle and its ends in our DFT code, with the learned potential PET-MAD choosing the steps, 2 runs (99 atoms): 736 to 774 s each on 16 vCPUs (AMD EPYC, Intel Xeon).", "rev-vdW-DF2 relaxation of a slab in our DFT code (87 atoms): 36 s on 16 vCPUs (AMD EPYC).", "rev-vdW-DF2 single point on a slab in our DFT code, with a search for lower electronic states, 3 runs (87 to 99 atoms): 24 to 456 s each on 16 vCPUs (AMD EPYC, Intel Xeon).", "r²SCAN+rVV10 single point on a slab in our DFT code, with a search for lower electronic states, 2 runs (87 to 99 atoms): 135 to 632 s each on 16 vCPUs (AMD EPYC, Intel Xeon).", "optB88-vdW single point on a slab in our DFT code, with a search for lower electronic states, 2 runs (87 to 99 atoms): 43 to 105 s each on 16 vCPUs (AMD EPYC, Intel Xeon).", "RPBE single point on a slab in our DFT code, with a search for lower electronic states, 2 runs (87 to 99 atoms): 48 to 144 s each on 16 vCPUs (AMD EPYC, Intel Xeon).", "searches for saddles and their ends with a learned potential, and not DFT (99 atoms): 8 s on one shared H100.", "rev-vdW-DF2 force constants of an adsorbate by finite differences in our DFT code, 2 runs (99 atoms): 713 to 2,018 s each on 16 vCPUs (AMD EPYC, Intel Xeon)."]}